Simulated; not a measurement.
{"formula": "Ni7Pt4", "space_group": "P-1", "property": "plasma frequency and Fermi velocity", "method": {"name": "r²SCAN", "program": "The DFT code and BoltzTraP2 26.3.1", "known_error": "In our tests on 28 metals, its plasma frequencies missed the measured ones by 13% in the median and were mostly too high, most of all in the magnets Fe and FeSn, at 1.7 and 2.6 times the measured."}, "notes": ["BoltzTraP2 interpolated the bands from 12655 irreducible k-points. The sums over the Fermi surface are at 300 K, without spin–orbit coupling. The plasma frequency is Drude's, unscreened. All electrons are taken to have one mean free path λ, which isn't calculated. Correlations that make electrons heavier are left out.", "These are the figures of the magnetic order that is given, and can change much with that order.", "The remaining notes are on the crystal's structure and ground state.", "r²SCAN can give a metal moments that are too large, or that the real one lacks, and can choose the wrong order."], "structure": {"cell": {"a": 4.467, "b": 4.56, "c": 6.928, "alpha": 96.35, "beta": 89.9, "gamma": 99.5}, "sites": [["Ni", "1a", 0, 0, 0], ["Ni", "2i", 0.2709, 0.6313, 0.5441], ["Ni", "2i", 0.359, 0.1802, 0.7305], ["Ni", "2i", 0.4525, 0.7364, 0.9121], ["Pt", "2i", 0.0956, 0.5457, 0.1808], ["Pt", "2i", 0.1988, 0.0954, 0.364]], "relaxed_in": "r²SCAN", "starting_structure": "a calculated one from the Alexandria database"}, "values": {"plasma_frequency_eV": 4.73, "rms_fermi_velocity_1e5_m_per_s": 3.42, "resistivity_times_mean_free_path_1e-16_ohm_m2": 10.1, "lowest_plasma_frequency_eV": 4.51, "highest_plasma_frequency_eV": 4.87, "resistivity_times_mean_free_path_along_best_axis_1e-16_ohm_m2": 9.66, "resistivity_times_mean_free_path_along_worst_axis_1e-16_ohm_m2": 10.7, "spin_polarisation_of_current_percent": 52}, "ground_state": {"method": "r²SCAN", "program": "dft", "energy_above_hull_meV_per_atom": 31, "magnetic_order": "ferromagnetic"}, "notes_on_the_results": {"notes": ["The plasma frequency is 4.87 eV at 2° from the normal to the ac plane, 4.79 at 2° from [101] and 4.51 at 24° from [10−1], with a root mean square of 4.73.", "The resistivity times λ is 9.66 × 10⁻¹⁶ Ω m² at 15° from the normal to the ac plane, 10.0 at 8° from [101] and 10.7 at 24° from [1−1−1], with a harmonic mean of 10.1.", "The mean plasma frequency is 4.12 eV for the majority spin and 2.32 eV for the minority spin, which add in squares. In these sums the two spins have 0.17 and 0.76 states per eV and atom, with root-mean-square velocities of 7.03 and 1.85 × 10⁵ m/s. With one relaxation time, the current's spin polarisation is 52%, in favour of the majority spin."]}, "run_times": {"this_property": ["r²SCAN single point with band energies, 65 runs (11 atoms, 704 k-points, spin-polarised): from 62 s (bands at 347 k-points) to 4.8 min (bands at 361 k-points) on 16 vCPUs, summing to 97 min.", "BoltzTraP2, band interpolation and Boltzmann transport, 3 runs (11 atoms, 22 bands): from 14 s (272 irreducible k-points) to 39 s (2,082 irreducible k-points) on 4 vCPUs (AMD EPYC), summing to 74 s.", "BoltzTraP2, band interpolation and Boltzmann transport, 2 runs (11 atoms, 22 bands): 1.9 min (5,854 irreducible k-points) and 9.2 min (12,655 irreducible k-points) on 32 vCPUs (AMD EPYC).", "Together these used 32 vCPU-hours."]}}